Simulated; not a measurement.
{"formula": "AgZnVO4", "space_group": "I-4", "property": "point defect", "of": {"defect": "V on Zn's site"}, "method": {"name": "HSE06 supercell at one k-point, with the atoms held where r²SCAN left them after a search in PBEsol, and corrected for its size", "program": "VASP 6.6.1, with our DFT code for the band gap and the permittivities, and pydefect 0.10.1 for the correction"}, "notes": ["Charges from +3 to −1 were calculated, in a supercell of 56 atoms whose images lie 10.2 Å apart. There, at one mean-value k-point, away from Γ, VASP relaxed 24 defect structures with PBEsol, and then, with r²SCAN, the best at each charge that the defect held. A relaxation stops, often at its first step in the second functional, once it is predicted to gain under 4 meV more in the first or 8 meV in the second, and that gain is counted. One that runs out of steps may have up to 50 meV left. The size correction (after Kumagai and Oba) uses a static permittivity of 7.2 to 9.7 by axis.", "VASP then ran HSE06 on five of the defect's structures and on the perfect cell, with the atoms held. Those are the states that were stable in r²SCAN or might become so, with any other spin that lay lowest in PBEsol but that neither of the two could hold, and the hybrid hasn't tested any other charge. The valence-band top is the perfect cell's highest level, moved by r²SCAN's step from its k-point to the true top, and the gap of 3.8 eV is HSE06's by our DFT code.", "Only the nearest neighbours are listed, so longer bonds may be left out.", "In such a compound of V, HSE06's gap may be too wide as well as too narrow, and the levels' depths err with it.", "The remaining notes are on the crystal's structure and ground state.", "r²SCAN puts Cu's and Ag's filled d levels too high, so such a compound's gap is typically 0.8 to 1.5 eV too narrow, and can close."], "caution": "Some of these results are doubtful; see the notes after them.", "values": {"host_band_gap_eV": 3.77, "stable_charges": [3, 2, 1, 0], "further_charges_may_be_stable": true, "transition_levels": [{"charges": "+3/+2", "above_valence_band_eV": 0.23, "below_conduction_band_eV": 3.54}, {"charges": "+2/+1", "above_valence_band_eV": 1.22, "below_conduction_band_eV": 2.54}, {"charges": "+1/0", "above_valence_band_eV": 3.01, "below_conduction_band_eV": 0.75}]}, "structure": {"cell": {"a": 5.113, "c": 8.162}, "sites": [["Ag", "2a", 0, 0, 0], ["Zn", "2b", 0, 0, 0.5], ["V", "2c", 0, 0.5, 0.25], ["O", "8g", 0.1582, 0.2746, 0.3704]], "relaxed_in": "r²SCAN", "starting_structure": "a calculated one from the Alexandria database"}, "ground_state": {"method": "r²SCAN", "program": "our DFT code", "energy_above_hull_meV_per_atom": 19, "magnetic_order": "none"}, "notes_on_the_results": {"notes": ["A charge of −1 isn't counted, since its last carriers may belong to the host, and stay near the defect only in so small a cell. But it may be a real state of the defect.", "As the Fermi level rises through the gap, the defect's charge seems to go from +3 to +2, then +1, then 0, then −1. (+3/+2) lies 0.23 eV above the valence-band top and 3.54 eV below the conduction-band bottom. (+2/+1) lies 1.22 eV above the valence-band top and 2.54 eV below the conduction-band bottom. (+1/0) lies 3.01 eV above the valence-band top and 0.75 eV below the conduction-band bottom. (0/−1) isn't settled, and came out 3.33 eV above the valence-band top and 0.44 eV below the conduction-band bottom.", "Counting from the valence-band top, the study from r²SCAN's energies, in the same gap, has (+3/+2) at 0.70 eV; (+2/+1) at 1.49 eV; (+1/0) at 2.86 eV.", "At a charge of +3, it has 4 O at 1.73 Å, where Zn had 4 O at 1.94 Å. At a charge of +2, with one unpaired electron and 85% of the atoms' spin on one V, it has 4 O at 1.79 Å, where Zn had 4 O at 1.94 Å. At a charge of +1, with two unpaired electrons and 87% of the atoms' spin on one V, it has 4 O at 1.86 Å, where Zn had 4 O at 1.94 Å. At a charge of 0, with three unpaired electrons and 85% of the atoms' spin on two V, it has 4 O at 1.87 Å, where Zn had 4 O at 1.94 Å. At a charge of −1, with four unpaired electrons and 88% of the atoms' spin on three V, it has 4 O at 1.87 Å, where Zn had 4 O at 1.94 Å.", "At a charge of 0, HSE06 leaves a force of 2.2 eV/Å, net of any in the perfect cell, on an atom, so that state might gain up to some tenths of an eV by relaxing.", "Where V has a partly filled d or f shell, its levels are less sure, since its structures and spins come from semilocal functionals, and a hybrid too can misplace such a shell. That near the valence-band top, and at so high a charge, (+3/+2) may not lie in the gap at all, given the error of the correction for the cell's size."], "on_the_method": {"known_error": "This sort of defect wasn't checked systematically, but donors' levels deeper than 0.1 eV were 0.3 eV from measured ones on average, and anion vacancies' 0.5 eV."}}, "run_times": {"this_property": ["Our DFT code, r²SCAN single point (7 atoms, 5×5×5 k-mesh): 8 s on 4 vCPUs (Intel Xeon).", "Our DFT code, HSE06 single point with band energies (7 atoms, 5×5×5 k-mesh, bands at 3 k-points): 27 s on 16 vCPUs (AMD EPYC).", "Our DFT code, r²SCAN single point with band energies (7 atoms, 6×6×6 k-mesh, bands at 4 k-points): 11 s on 4 vCPUs (Intel Xeon).", "Our DFT code, r²SCAN DFPT Γ-point phonons, permittivity and Born charges with their ground state (7 atoms, 128 k-points, further k-points of its own for the field's response): 17 s on 16 vCPUs (AMD EPYC).", "pydefect, finite-size charge corrections, 28 runs: 2 to 4 s each on 4 vCPUs, summing to 72 s.", "Its runs, timed or not, include those on the perfect crystal, and the semilocal search for the defect's structures."]}}